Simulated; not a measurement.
{"series": "The resistivity of foreign atoms on the Ni site 2a of Ni5Al3", "what_changes": "the foreign element", "about": "These values are gathered from the members' own records, and the series may have further members that aren't given here. A pair of members is compared in the methods that have both. The methods disagree on it if two put it in opposite orders, each by more than any stated margin, and it's otherwise too close to tell if one is within that margin. Signs are counted likewise. A percentage is null where the mean size is within the margin. Agreement between methods doesn't show that they're right.", "quantities": [{"quantity": "the added resistivity in the dilute limit, in µΩ·cm per at.%, as a mean over directions", "methods_and_checks": ["The cold residual resistivity of a lone relaxed defect, by plane-wave PAW DFT, with no spin–orbit coupling. This method passed its lab check on elemental metals. The main method differed from the measured residual resistivities of 67 solutes and vacancies, in 12 elemental metals, by 30% on average, where our limit for passing is 35%. The 6 vacancies were off by a factor of 1.6 on average (5 too high), and the 12 solutes in cobalt by a factor of 1.6 on average (11 too low). The worst was a magnetic solute, too low by a factor of 4.9 in r²SCAN, but within a quarter in three other functionals. The main method differed from 6 less certain values, among them Ru's only two, by a factor of 2.3 on average. We found no measurement for Rh, Ir or a compound."], "members": [{"member": "N bound to a vacancy on the Ni site 2a", "r²SCAN": 38.4, "PBEsol": 36.2, "RPBE": 36.2, "LAK": 41.7}, {"member": "O bound to a vacancy on the Ni site 2a", "r²SCAN": 31.9, "PBEsol": 29.8, "RPBE": 29.9, "LAK": 35.1}, {"member": "Cl", "note": "Another form lies within 0.04 eV, and may be the real one.", "r²SCAN": 42.2, "PBEsol": 40.7, "RPBE": 40.1, "LAK": 43.3}], "agreement": {"margin": 0.1, "all methods": {"on_each_member's_sign": {"agree": 3, "disagree": 0}, "on_each_pair's_order": {"agree": 3, "disagree": 0}}, "PBEsol against r²SCAN": {"on_each_member's_sign": {"agree": 3, "disagree": 0}, "on_each_pair's_order": {"agree": 3, "disagree": 0}, "mean_difference": -1.93, "mean_absolute_difference_as_percent_of_the_mean_size": 5.2, "mean_absolute_difference_in_changes_between_members_as_percent_of_their_mean_size": 6.8}, "RPBE against r²SCAN": {"on_each_member's_sign": {"agree": 3, "disagree": 0}, "on_each_pair's_order": {"agree": 3, "disagree": 0}, "mean_difference": -2.1, "mean_absolute_difference_as_percent_of_the_mean_size": 5.6, "mean_absolute_difference_in_changes_between_members_as_percent_of_their_mean_size": 1.9}, "LAK against r²SCAN": {"on_each_member's_sign": {"agree": 3, "disagree": 0}, "on_each_pair's_order": {"agree": 3, "disagree": 0}, "mean_difference": 2.53, "mean_absolute_difference_as_percent_of_the_mean_size": 6.8, "mean_absolute_difference_in_changes_between_members_as_percent_of_their_mean_size": 21.4}}}]}